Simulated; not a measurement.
{"formula": "La3Zn4Sn2", "space_group": "C2/m", "property": "Mössbauer parameters", "of": {"nucleus": "119Sn"}, "method": {"name": "r²SCAN", "program": "dft", "known_error": "In our tests its isomer shifts missed 27 measured ones by 0.12 mm/s on average, and its splittings were typically a quarter off, and too large for tin(II)."}, "notes": ["The parameters are for atoms at rest. Velocities are for the γ ray of 23.87 keV. The splitting has the sign of eQVzz, for the excited level's tabulated quadrupole moment Q of −132 mb (Stone, IAEA, INDC(NDS)-0833, 2021).", "The isomer shift is against CaSnO₃ or SnO₂, from the density at the nucleus by a straight line that is fitted to the measured shifts of 27 sites. How well it ranks similar crystals hasn't been tested.", "Spin–orbit coupling is left out, which can move the gradients at and beside Sn. In our tests it moved some heavy elements' by next to nothing, and Bi's in Bi₂Se₃ by over half."], "values": {"sites": {"Sn": {"isomer_shift_mm_per_s": 1.77, "quadrupole_splitting_mm_per_s": 0.71, "Vzz_1e21_V_per_m2": -8.44, "asymmetry": 0.23, "Vzz_axis": "at 89° to its shortest bond (to Zn)"}}}, "structure": {"cell": {"a": 11.693, "b": 4.558, "c": 8.917, "beta": 105.76}, "sites": [["La", "2a", 0, 0, 0], ["La", "4i", 0.3312, 0, 0.334], ["Zn", "4i", 0.0247, 0, 0.3701], ["Zn", "4i", 0.2534, 0, 0.935], ["Sn", "4i", 0.3867, 0, 0.7233]], "relaxed_in": "r²SCAN", "starting_structure": "a calculated one from the Alexandria database"}, "ground_state": {"method": "r²SCAN", "program": "dft", "energy_above_hull_meV_per_atom": 24, "magnetic_order": "none"}, "notes_on_the_results": {"notes": ["By Löwdin's projections, Sn's valence shell holds 1.46 s and 3.57 p electrons, of which the p orbital along the axis of Vzz holds 1.23 electrons, and the two across it 1.17 each on average. These counts move charge from anions to cations, so they compare only between sites with like neighbours, and to about 0.03 electron. In our tests an imbalance of under 0.2 electron followed the gradient poorly. In a few test crystals an s electron was worth about +3.6 mm/s of shift, and a p electron −0.4."]}, "run_times": {"this_property": ["r²SCAN single point with electric field gradients, 2 runs (9 atoms): 17 s (800 k-points) and 33 s (1,728 k-points) on 16 vCPUs (AMD EPYC).", "r²SCAN single point (9 atoms, 450 k-points): 17 s on 16 vCPUs (AMD EPYC).", "Together these used 18 vCPU-minutes."]}}